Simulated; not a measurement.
{"formula": "CuAu", "space_group": "P4/mmm", "property": "band gap", "method": {"name": "HSE06, without phonons or spin–orbit coupling", "program": "dft", "known_error": "In our tests HSE06 closed several narrow gaps, of up to 0.3 eV, and an optical one of 0.75 eV. A zero can also be false where the real crystal has a lower symmetry."}, "structure": {"cell": {"a": 2.864, "c": 3.543}, "sites": [["Cu", "1a", 0, 0, 0], ["Au", "1d", 0.5, 0.5, 0.5]], "relaxed_in": "r²SCAN", "starting_structure": "a measured one from the Crystallography Open Database"}, "values": {"band_gap_eV": 0.0, "band_gap_with_spin_orbit_eV": null}, "ground_state": {"method": "r²SCAN", "program": "dft", "energy_above_hull_meV_per_atom": 0, "band_gap_eV": 0.0, "band_gap_with_spin_orbit_eV": 0.0, "magnetic_order": "none"}, "notes_on_the_results": {"notes": ["HSE06 with spin–orbit coupling wasn't run, since so plain a metal would have no gap with it either."]}, "run_times": {"this_property": ["HSE06 single point with band energies (2 atoms, 500 k-points, bands at 5 k-points): 31 s on 16 vCPUs (Intel Xeon)."]}}